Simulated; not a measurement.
{"formula": "Tl3ErI6", "space_group": "C2", "property": "effective masses", "method": {"name": "r²SCAN+rVV10 without spin–orbit coupling or phonons, as the bare bands' conductivity masses, averaged over each edge's carriers at 300 K", "program": "Our DFT code and BoltzTraP2 26.3.1", "known_error": "Without spin–orbit coupling, masses in compounds of Tl, Pb, Bi, Po or At can be far off, and in our tests on two lead chalcogenides were about four times the measured ones or more."}, "notes": ["A carrier's mass is the harmonic mean over directions.", "The distance to the next band is the least at one k-point, among the states within 0.1 eV of the edge.", "Spin–orbit coupling on its heavy atoms can change the masses markedly.", "Real 4f levels, which are left out, can lie within the gap, and then take the place of a band edge.", "Coordinates of k are in the reciprocal axes of the conventional cell.", "The remaining notes are on the crystal's structure and ground state.", "Er is calculated as trivalent, with its 4f electrons held in the core, so their moment and levels are left out. Its PAW file is pslibrary's, regenerated with an added f projector that was set by agreement with VASP.", "The gap in r²SCAN+rVV10 is usually too narrow, but the 4f levels that are left out, above all Pr's and Tb's, can really lie inside a wide gap, and make the real one narrower still.", "With spin–orbit coupling a gap in r²SCAN+rVV10 is usually too narrow, so it needn't be nearer the real one than the gap without.", "The ground state's values with spin–orbit coupling are our DFT code's without it, plus the changes that VASP finds in r²SCAN, since our DFT code can't add it with our PAW files that hold 4f electrons in the core."], "caution": "The crystal's structure or ground state is in some doubt; see the notes after the results.", "values": {"electron_mass_mₑ": 0.6, "electron_masses_by_direction_mₑ": {"along b": 0.53, "at 12° from a": 0.6, "at 12° from the normal to the ab plane": 0.7}, "electron_density_of_states_mass_mₑ": 0.58, "effective_density_of_conduction_states_at_300_K_per_cm3": 1.1e+19, "conduction_bottom_at": "Γ", "distance_to_the_next_conduction_band_eV": 0.53, "hole_mass_mₑ": 0.66, "hole_masses_by_direction_mₑ": {"along b": 0.48, "normal to the bc plane": 0.58, "along c": 1.4}, "hole_density_of_states_mass_mₑ": 0.68, "effective_density_of_valence_states_at_300_K_per_cm3": 1.4e+19, "valence_top_at": "zone-boundary point k = (0, 1, 0)", "distance_to_the_next_valence_band_eV": 0.36}, "structure": {"cell": {"a": 8.289, "b": 14.597, "c": 7.877, "beta": 112.94}, "sites": [["Tl", "2a", 0, 0, 0], ["Tl", "2a", 0, 0.3413, 0], ["Tl", "2b", 0, 0.4945, 0.5], ["Er", "2a", 0, 0.6723, 0], ["I", "4c", 0.2122, 0.6737, 0.7644], ["I", "4c", 0.2422, 0.5291, 0.2448], ["I", "4c", 0.2343, 0.8146, 0.2506]], "relaxed_in": "r²SCAN+rVV10", "starting_structure": "a calculated one, made by putting other elements into a structure from the Materials Project or the Crystallography Open Database and relaxing it with the learned potential PET-OMat"}, "ground_state": {"method": "r²SCAN+rVV10", "program": "our DFT code", "energy_above_hull_meV_per_atom": 32, "magnetic_order_without_4f_moments": "none"}, "notes_on_the_results": {"notes": ["The remaining notes are on the crystal's structure and ground state.", "The ground state's band edges weren't searched for again with spin–orbit coupling, so its gap with that may be too wide."]}, "run_times": {"this_property": ["Our DFT code, r²SCAN+rVV10 single point with band energies, 6 runs (10 atoms, 3×3×3 k-mesh): from 16 s (bands at 39 k-points) to 63 s (bands at 320 k-points) on 16 vCPUs (Intel Xeon), summing to 3.3 min.", "BoltzTraP2, band interpolation and Boltzmann transport (10 atoms, 4 bands, 545 irreducible k-points): 14 s on 4 vCPUs (AMD EPYC).", "Together these used 54 vCPU-minutes."]}}